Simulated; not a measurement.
{"formula": "Rb2Cd2TeO6", "space_group": "C2/m", "property": "effective masses", "method": {"name": "r²SCAN without spin–orbit coupling or phonons, as the bare bands' conductivity masses, averaged over each edge's carriers at 300 K", "program": "The DFT code and BoltzTraP2 26.3.1", "known_error": "We have no test on bands as narrow as its holes', whose masses depend strongly on the functional, and whose real carriers often hop as small polarons, while in our tests the electrons' masses of 12 semiconductors were 8% off HSE06's."}, "notes": ["A carrier's mass is the harmonic mean over directions.", "The distance to the next band is the least at one k-point, among the states within 0.1 eV of the edge.", "Coordinates of k are in the reciprocal axes of the conventional cell.", "The remaining notes are on the crystal's structure and ground state.", "The gap of an oxide of Zn, Cd, In or tetravalent Sn in r²SCAN is often half the real one."], "structure": {"cell": {"a": 5.799, "b": 9.786, "c": 6.847, "beta": 108.79}, "sites": [["Rb", "4g", 0, 0.1765, 0], ["Cd", "4h", 0, 0.3356, 0.5], ["Te", "2c", 0, 0, 0.5], ["O", "4i", 0.2179, 0, 0.3331], ["O", "8j", 0.2026, 0.1435, 0.6705]], "relaxed_in": "r²SCAN", "starting_structure": "a calculated one from the Alexandria database"}, "values": {"electron_mass_mₑ": 0.38, "electron_masses_by_direction_mₑ": {"at 4° from the normal to the ab plane": 0.5, "across that direction": 0.34}, "electron_density_of_states_mass_mₑ": 0.38, "effective_density_of_conduction_states_at_300_K_per_cm3": 5.8e+18, "conduction_bottom_at": "Γ", "distance_to_the_next_conduction_band_eV": 3.31, "hole_mass_mₑ": 7.0, "hole_masses_by_direction_mₑ": {"along b": 3.8, "at 4° from a": 7.4, "at 4° from the normal to the ab plane": 36}, "hole_density_of_states_mass_mₑ": 13, "effective_density_of_valence_states_at_300_K_per_cm3": 1.2e+21, "valence_top_at": "near k = (0.21, 1, −0.2)", "distance_to_the_next_valence_band_eV": 0.09}, "ground_state": {"method": "r²SCAN", "program": "dft", "energy_above_hull_meV_per_atom": 0, "magnetic_order": "none"}, "run_times": {"this_property": ["r²SCAN single point with band energies, 2 runs (11 atoms, 48 k-points): 7 s (bands at 1 k-point) and 25 s (bands at 88 k-points) on 4 vCPUs (Intel Xeon).", "r²SCAN single point with band energies, 4 runs (11 atoms, 48 k-points): from 6 s to 21 s (both of those: bands at 320 k-points) on 16 vCPUs, summing to 43 s.", "BoltzTraP2, band interpolation and Boltzmann transport (11 atoms, 4 bands, 592 irreducible k-points): 9 s on 4 vCPUs (AMD EPYC).", "Together these used 14 vCPU-minutes."]}}